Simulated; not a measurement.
{"formula": "GaAl3As4", "space_group": "P-43m", "property": "Raman spectrum", "method": {"name": "harmonic modes at Γ, from force constants, Born charges and Raman tensors by perturbation theory in r²SCAN, with Placzek's formula for a powder's areas at 532 nm and 300 K, off resonance", "program": "The DFT code, with our own scripts for the modes, their symmetries and their areas", "known_error": "In our tests on 40 insulators, half of 110 measured Raman lines were met within 1.4%, and nine in ten within 7%; the line of largest area was the one that is measured strongest in 8 of 10 crystals (whose spectra we took from memory), and no efficiency was set against a measured one."}, "notes": ["Strongest means of largest area. Widths aren't calculated, and a narrow line may stand taller.", "The remaining notes are on the crystal's structure and ground state.", "The gap in r²SCAN is typically 20 to 30% too narrow, by our tests."], "caution": "Some of these results are doubtful; see the notes after them.", "structure": {"cell": {"a": 5.677}, "sites": [["Ga", "1a", 0, 0, 0], ["Al", "3c", 0, 0.5, 0.5], ["As", "4e", 0.2504, 0.2504, 0.2504]], "relaxed_in": "r²SCAN", "starting_structure": "an ordered model of a disordered alloy, made by putting other elements into a structure from the Materials Project or the Crystallography Open Database and relaxing it with the learned potential PET-OMat"}, "values": {"lines_allowed_by_symmetry": 6, "strongest_line_cm-1": 243, "strongest_line_percent_of_area": 39, "strongest_line_efficiency_1e-9_per_cm_per_sr": 630, "total_efficiency_1e-9_per_cm_per_sr": 1600, "lines": [{"frequency_cm-1": 93, "symmetry": "T2", "area_percent_of_strongest": 23, "kinetic_energy_and_motion": "As 57%, Ga 29%"}, {"frequency_cm-1": 214, "symmetry": "A1", "area_percent_of_strongest": 48, "kinetic_energy_and_motion": "As 100%"}, {"frequency_cm-1": 220, "symmetry": "E", "area_percent_of_strongest": "<1", "kinetic_energy_and_motion": "As 100%"}, {"frequency_cm-1": 243, "symmetry": "T2", "area_percent_of_strongest": 100, "kinetic_energy_and_motion": "Ga 53%, As 46%; stretches Ga–As"}, {"frequency_cm-1": 354, "symmetry": "T2", "area_percent_of_strongest": 62, "kinetic_energy_and_motion": "Al 74%, As 26%; stretches Al–As"}, {"frequency_cm-1": 380, "symmetry": "T2", "area_percent_of_strongest": 22, "kinetic_energy_and_motion": "Al 94%; stretches Al–As"}], "optical_modes_by_where_symmetry_allows_them": {"Raman": "A1 + E", "Raman and infrared": "4T2", "neither Raman nor infrared": "2T1"}, "mean_electronic_permittivity": 8.95}, "ground_state": {"method": "r²SCAN", "program": "dft", "energy_above_hull_meV_per_atom": 3, "magnetic_order": "none"}, "notes_on_the_results": {"notes": ["With a least direct gap of only 1.69 eV in r²SCAN, the Raman strengths are rough, and in our test a gap of 1.2 eV gave ZnO the wrong strongest line. They grow fast as a gap narrows, so any error in the gap shows in them, and a laser of 2.33 eV that is near the real gap, or above it, gives other strengths, by resonance.", "Polar modes are given at their transverse frequencies, with only the Raman area that is scattered within about 15 cm⁻¹ of those. Their longitudinal and oblique waves scatter at other frequencies, up to 395 cm⁻¹, and are left out of the lines, the total and the shares.", "A separate calculation of its harmonic spectrum, by frozen waves, found no imaginary mode at its own wavevectors."]}, "run_times": {"this_property": ["r²SCAN DFPT Γ-point phonons, permittivity and Born charges with their ground state (8 atoms, 5×5×5 k-mesh, 5×5×5 k-mesh for the density and further k-points of its own for the field's response): 24 s on 16 vCPUs (AMD EPYC).", "r²SCAN DFPT Raman tensors and χ⁽²⁾ with their ground state (8 atoms, 4×4×4 k-mesh, 7×7×7 k-mesh for the density and further k-points of its own for the field's response): 93 s on 16 vCPUs (AMD EPYC).", "Together these used 31 vCPU-minutes."]}}